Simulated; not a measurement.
{"formula": "Na2ScInSi4O12", "space_group": "C2", "property": "spin–orbit splittings at the band edges", "method": {"name": "r²SCAN with spin–orbit coupling", "program": "dft", "known_error": "In our tests on 11 semiconductors with no atom heavier than tellurium, r²SCAN's split-off energies were typically 5% under the measured ones (in Carrier and Wei, arXiv:cond-mat/0403409), while its gaps are usually too narrow, and its spin splittings have had only one test against measurement (Sakano et al., arXiv:1205.3005)."}, "notes": ["The bands, and so the gap, were made self-consistent with spin–orbit coupling, with no atom moved.", "Coordinates of k are in the reciprocal axes of the conventional cell.", "The remaining notes are on the crystal's structure and ground state.", "The gap in r²SCAN is typically 20 to 30% too narrow, by our tests."], "structure": {"cell": {"a": 9.902, "b": 9.09, "c": 5.367, "beta": 107.36}, "sites": [["Na", "2a", 0, 0, 0], ["Na", "2b", 0, 0.3958, 0.5], ["Sc", "2a", 0, 0.5921, 0], ["In", "2b", 0, 0.8019, 0.5], ["Si", "4c", 0.2086, 0.1119, 0.5027], ["Si", "4c", 0.2081, 0.2856, 0.0015], ["O", "4c", 0.119, 0.6176, 0.3952], ["O", "4c", 0.12, 0.7777, 0.9053], ["O", "4c", 0.1386, 0.4453, 0.9386], ["O", "4c", 0.1442, 0.9516, 0.4319], ["O", "4c", 0.149, 0.1897, 0.7276], ["O", "4c", 0.1514, 0.2083, 0.2297]], "relaxed_in": "r²SCAN", "starting_structure": "a calculated one from the Materials Project"}, "values": {"r²SCAN_gap_without_the_coupling_eV": 5.23, "r²SCAN_gap_with_the_coupling_eV": 5.23, "valence_top_at": "near k = (0.04, 0.62, 0)", "conduction_bottom_at": "Γ", "valence_spin_splitting_meV": 8, "conduction_spin_splitting_meV": 0, "conduction_spin_splitting_coefficient_α_eV_Å": "under 0.05"}, "ground_state": {"method": "r²SCAN", "program": "dft", "energy_above_hull_meV_per_atom": 2, "magnetic_order": "none"}, "notes_on_the_results": {"notes": ["Without the coupling, neither edge is a threefold level that lies clear of the other bands, so no split-off energy is given.", "Spins at the valence edge: the band's two branches lie 8.0 meV apart. The edge is a valley away from the k-points at which time reversal makes them meet, so it has no linear coefficient.", "Spins at the conduction edge: the band's two branches lie within 1 meV of each other. Near Γ they have no splitting that is linear in k, or one with a coefficient under 0.05 eV Å."]}, "run_times": {"this_property": ["r²SCAN+SOC single point with band energies (20 atoms, 45 k-points, with a search for the band edges over many further k-points): 58 s on 16 vCPUs (Intel Xeon)."]}}